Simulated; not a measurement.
{"formula": "SrAuSb", "space_group": "P6_3/mmc", "property": "relaxed structure and formation energy", "method": {"name": "r²SCAN+rVV10", "program": "dft"}, "notes": ["A learned potential took the relaxation's first steps, and DFT finished it. No distortion of lower symmetry was looked for, except any that an order of spins or orbitals brings, so the crystal may be unstable against one.", "The values with spin–orbit coupling rest on a further run, with no atom moved. All the others leave it out.", "The hull is built from a list of measured and predicted phases of these elements, in the same method. Most of those were relaxed by a learned potential and then loosely by DFT, which in a few left the potential's cell as it was.", "In our tests the cohesive energies of 22 transition metals missed by 0.4 eV per atom on average, and a compound carries its elements' errors in proportion.", "The states at the Fermi level are averaged over about 0.1 eV.", "The formation energy is relative to fcc Sr (ferromagnetic in r²SCAN+rVV10, unlike the real metal; the moments lower that metal by about 8 meV per Sr atom), fcc Au and rhombohedral Sb."], "caution": "Some of these results are doubtful; see the notes after them.", "structure": {"cell": {"a": 4.7, "c": 8.68}, "sites": [["Sr", "2a", 0, 0, 0], ["Au", "2c", "1/3", "2/3", 0.25], ["Sb", "2d", "1/3", "2/3", 0.75]], "relaxed_in": "r²SCAN+rVV10", "before_relaxation": {"source": "a calculated one from the Open Quantum Materials Database", "space_group": "P6_3mc", "cell": {"a": 4.753, "c": 8.669}, "sites": [["Sr", "2a", 0, 0, 0], ["Au", "2b", "1/3", "2/3", 0.2382], ["Sb", "2b", "1/3", "2/3", 0.758]]}}, "values": {"formation_energy_eV_per_atom": -1.002, "energy_above_hull_meV_per_atom": 0, "cohesive_energy_eV_per_atom": 3.85, "band_gap_eV": 0.0, "states_at_fermi_level_per_eV_per_atom": 0.03, "unenhanced_sommerfeld_coefficient_mJ_per_K2_per_mol_of_atoms": 0.07, "density_g_per_cm3": 8.13, "volume_Å3_per_atom": 27.68, "magnetic_order": "none", "formation_energy_with_spin_orbit_eV_per_atom": -1.005, "band_gap_with_spin_orbit_eV": 0.0, "states_at_fermi_level_with_spin_orbit_per_eV_per_atom": 0.03, "dimensions_of_bonding": 3, "is_polar": false, "nearest_neighbours_Å": {"Au–Sb": 2.71, "Sr–Au": 3.47}, "neighbours": {"Sr": "6 Au at 3.47 Å and 6 Sb at 3.47 Å", "Au": "3 Sb at 2.71 Å and 6 Sr at 3.47 Å", "Sb": "3 Au at 2.71 Å and 6 Sr at 3.47 Å"}, "lowest_mixture_of_other_formulas": [{"formula": "Sr3Au4Sb2", "space_group": "C2/m", "share_of_atoms": 0.75, "formation_energy_eV_per_atom": -0.886, "structure_is_from": "Alexandria"}, {"formula": "SrSb2", "space_group": "P2_1/m", "share_of_atoms": 0.25, "formation_energy_eV_per_atom": -0.818, "structure_is_from": "the Materials Project"}], "energy_above_that_mixture_meV_per_atom": -133}, "measured": ["Measured: volume 27.40 Å³/atom (diffraction)."], "notes_on_the_results": {"notes": ["The crystal's relaxation began in space group P6_3mc with 6 atoms in the primitive cell, and ended within 0.03 Å of the higher symmetry of space group P6_3/mmc.", "Learned potentials relaxed some other structures of this formula and put them higher, and DFT didn't calculate them, so one may still be lower.", "The relaxed crystal is itself among the listed phases.", "No lower state came from starting with parallel spins.", "It has no gap, as the valence and conduction bands overlap, by at least 0.36 eV.", "With spin–orbit coupling it has no gap, as the valence and conduction bands overlap by at least 0.19 eV. Without it there is none, as they overlap by at least 0.36 eV. The two overlaps come from different k-points, so a change in them needn't all be the coupling's."], "on_the_method": {"known_error": "On compounds with a large volume per atom in our tests, it missed measured formation enthalpies by 0.06 eV per atom and volumes by 1.7% on average. Its competing phases and elements may have used any of our builds. Put on one zero, their energies agreed within 0.13 meV per atom in nine of ten, but about one magnetic run in fifty ended in another state."}}, "run_times": {"relaxation_and_ground_state": ["The learned potential PET-MAD, first guess at the structure, which DFT may not use (6 atoms): 12 s on 4 vCPUs (Intel Xeon).", "r²SCAN+rVV10 single point, 5 runs (6 atoms): from 8 s (256 k-points, light settings) to 15 s (726 k-points) on 4 vCPUs (AMD EPYC), summing to 57 s.", "r²SCAN+rVV10 relaxation, 2 runs (6 atoms): 16 s (320 k-points, 4 steps) and 20 s (144 k-points, 6 steps) on 4 vCPUs (AMD EPYC).", "r²SCAN+rVV10 single point with band energies, 2 runs (6 atoms, 405 k-points): 9 s (bands at 128 k-points) and 9 s (bands at 373 k-points) on 16 vCPUs (AMD EPYC).", "r²SCAN+rVV10 single point with band energies, 2 runs (6 atoms, 405 k-points): 11 s (bands at 19 k-points) and 11 s (bands at 21 k-points) on 4 vCPUs (AMD EPYC).", "r²SCAN+rVV10 single point with density of states (6 atoms, 144 k-points, 1,152-point k-mesh for the density of states): 15 s on 4 vCPUs (AMD EPYC).", "r²SCAN+rVV10+SOC single point with density of states (6 atoms, 144 k-points, 1,152-point k-mesh for the density of states): 17 s on 16 vCPUs (AMD EPYC).", "r²SCAN+rVV10+SOC single point with band energies (6 atoms, 144 k-points, bands at 10 k-points): 9 s on 16 vCPUs (AMD EPYC).", "Together these used 21 vCPU-minutes."]}}